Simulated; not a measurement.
{"formula": "BaPd2Ga3", "space_group": "Cmcm", "property": "relaxed structure and formation energy", "method": {"name": "r²SCAN", "program": "dft", "known_error": "On alloys and other crystals with few anions or none in our tests, it missed measured formation enthalpies by 0.05 eV per atom and volumes by 1.5% on average. Its competing phases and elements may have used any of our builds. Put on one zero, their energies agreed within 0.13 meV per atom in nine of ten, but about one magnetic run in fifty ended in another state."}, "notes": ["A learned potential took the relaxation's first steps, and DFT finished it. No distortion of lower symmetry was looked for, except any that an order of spins or orbitals brings, so the crystal may be unstable against one.", "The hull is built from a list of measured and predicted phases of these elements, in the same method. Most of those were relaxed by a learned potential and then loosely by DFT, which in a few left the potential's cell as it was.", "In our tests the cohesive energies of 22 transition metals missed by 0.4 eV per atom on average, and a compound carries its elements' errors in proportion.", "The states at the Fermi level are averaged over about 0.1 eV.", "A label such as Ga1 counts that element's sites, in the structure's order.", "The formation energy is relative to bcc Ba, fcc Pd (ferromagnetic in r²SCAN, unlike the real metal; the moments lower that metal by about 10 meV per Pd atom) and α-Ga.", "Our list of phases has no other structure of this formula, so none was compared."], "values": {"formation_energy_eV_per_atom": -0.683, "energy_above_hull_meV_per_atom": 0, "cohesive_energy_eV_per_atom": 3.81, "band_gap_eV": 0.0, "states_at_fermi_level_per_eV_per_atom": 0.43, "unenhanced_sommerfeld_coefficient_mJ_per_K2_per_mol_of_atoms": 1.02, "density_g_per_cm3": 7.71, "volume_Å3_per_atom": 20.07, "magnetic_order": "none", "dimensions_of_bonding": 3, "is_polar": false, "nearest_neighbours_Å": {"Pd–Ga": 2.54, "Ga–Ga": 2.62, "Ba–Ga": 3.4}, "neighbours": {"Ba": "11 Ga at 3.40 to 3.69 Å, 8 Pd (4 at 3.72 and 4 at 3.77 Å) and 2 Ba at 3.77 Å", "Pd": "6 Ga (2 at 2.54, 2 at 2.64 and 2 at 2.65 Å), 2 Pd at 2.78 Å and 4 Ba (2 at 3.72 and 2 at 3.77 Å)", "Ga1": "4 Ga (2 at 2.62 and 2 at 3.05 Å), 4 Pd at 2.64 Å and 3 Ba (1 at 3.40 and 2 at 3.51 Å)", "Ga2": "4 Pd (2 at 2.54 and 2 at 2.65 Å), 3 Ga (1 at 2.62 and 2 at 3.08 Å) and 4 Ba (1 at 3.44, 2 at 3.50 and 1 at 3.69 Å)"}, "lowest_mixture_of_other_formulas": [{"formula": "BaPd3Ga2", "space_group": "Imma", "share_of_atoms": 0.6, "formation_energy_eV_per_atom": -0.776, "structure_is_from": "our own calculations"}, {"formula": "BaGa4", "space_group": "I4/mmm", "share_of_atoms": 0.333, "formation_energy_eV_per_atom": -0.509, "structure_is_from": "the Materials Project"}, {"formula": "PdGa", "space_group": "P2_13", "share_of_atoms": 0.067, "formation_energy_eV_per_atom": -0.656, "structure_is_from": "the Materials Project"}], "energy_above_that_mixture_meV_per_atom": -4}, "structure": {"cell": {"a": 10.718, "b": 8.08, "c": 5.562}, "sites": [["Ba", "4c", 0, 0.1571, 0.25], ["Pd", "8e", 0.2994, 0, 0], ["Ga", "4c", 0, 0.5782, 0.25], ["Ga", "8g", 0.1921, 0.7783, 0.25]], "relaxed_in": "r²SCAN", "before_relaxation": {"source": "a calculated one from the Alexandria database", "space_group": "Cmcm", "cell": {"a": 10.824, "b": 8.125, "c": 5.636}, "sites": [["Ba", "4c", 0, 0.1585, 0.25], ["Pd", "8e", 0.2997, 0, 0], ["Ga", "4c", 0, 0.5779, 0.25], ["Ga", "8g", 0.1906, 0.7803, 0.25]]}}, "notes_on_the_results": {"notes": ["The relaxed crystal is itself among the listed phases, one from Alexandria.", "No lower state came from starting with parallel or opposed spins."]}, "run_times": {"relaxation_and_ground_state": ["The learned potential PET-MAD, first guess at the structure, which DFT may not use (12 atoms): 16 s on 4 vCPUs (AMD EPYC).", "r²SCAN single point, 9 runs (12 atoms): from 15 s (160 k-points, light settings) to 51 s (160 k-points, spin-polarised, light settings) on 4 vCPUs (AMD EPYC), summing to 4.4 min.", "r²SCAN single point, 3 runs (spin-polarised, light settings): from 14 s (12 atoms, 160 k-points) to 24 s (24 atoms, 96 k-points) on 16 vCPUs (AMD EPYC), summing to 56 s.", "r²SCAN relaxation, 2 runs (12 atoms): 13 s (180 k-points, 5 steps) and 17 s (360 k-points, 4 steps) on 16 vCPUs (AMD EPYC).", "r²SCAN single point with band energies (12 atoms, 192 k-points, bands at 171 k-points): 19 s on 16 vCPUs (AMD EPYC).", "Together these used 47 vCPU-minutes."]}}